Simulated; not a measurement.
{"formula": "CsRb2NpBr8", "space_group": "P2/m", "property": "band gap", "method": {"name": "HSE06, without phonons or spin–orbit coupling", "program": "The DFT code, with its own PAW data", "known_error": "We have no test on such magnets, and in our tests on four magnetic dioxides of actinides HSE06 missed the measured gap by 0.3 eV on average."}, "notes": ["HSE06 with spin–orbit coupling isn't set up here for magnets.", "Spin–orbit coupling, which is left out, splits a partly filled f shell, and may change this gap markedly.", "The remaining notes are on the crystal's structure and ground state.", "A partly filled 5f shell has several states in r²SCAN, and a calculation can end in one that is up to 0.1 eV per atom above the lowest, with another gap and another ranking of the magnetic orders.", "The ground state's moments on neptunium are the spins alone, without the orbital moments that spin–orbit coupling brings. The real moments on neptunium, and their order, may be quite different, or they may vanish.", "r²SCAN+rVV10 can give a metal moments that are too large, or that the real one lacks, and can choose the wrong order."], "caution": "The crystal's structure or ground state is in some doubt; see the notes after the results.", "values": {"band_gap_eV": 1.23, "gap_type": null, "least_direct_gap_eV": null, "band_gap_with_spin_orbit_eV": null}, "structure": {"cell": {"a": 7.504, "b": 10.701, "c": 6.326, "beta": 92.04}, "sites": [["Cs", "1a", 0, 0, 0], ["Rb", "2l", 0.5, 0.2712, 0.5], ["Np", "1b", 0, 0.5, 0], ["Br", "2m", 0.504, 0, 0.7639], ["Br", "2n", 0.3235, 0.5, 0.2173], ["Br", "4o", 0.1245, 0.3061, 0.7561]], "relaxed_in": "r²SCAN+rVV10", "starting_structure": "a calculated one from the Alexandria database"}, "ground_state": {"method": "r²SCAN+rVV10", "program": "dft", "energy_above_hull_meV_per_atom": 122, "band_gap_eV": 0.0, "band_gap_with_spin_orbit_eV": 0.0, "magnetic_order": "antiferromagnetic", "kind_of_order_is_decided_in_this_method": false}, "notes_on_the_results": {"notes": ["The band edges were sought over the whole zone, but the least direct gap wasn't.", "HSE06's state is the lowest that the DFT code found in a search among other orbitals, spin states and valences, in the ground state's cell and magnetic order.", "It lies 14 meV per atom below the state that HSE06 reaches without a search, which over the whole zone has no gap, or one under 0.05 eV.", "Its electrons have less symmetry than the structure, which wasn't relaxed in that state.", "A distortion would probably widen the gap.", "The search can miss a lower state, and doesn't try orders of the charges or orbitals that need a larger cell.", "The gap is from a k-mesh of 6 points, and is 14% wider on one of 24.", "The structure was relaxed as a metal's, since r²SCAN+rVV10 leaves it no gap.", "The remaining notes are on the crystal's structure and ground state.", "The crystal's relaxation moved far from the starting structure.", "The ground state's Fermi level lies about 0.8 eV below a gap of about 0.7 eV, with 2 holes between them for every 24 atoms. r²SCAN puts the filled 5f levels of neptunium too high and the empty ones too low, which can close a gap. Such salts are usually insulators, so the real crystal may well have a gap."]}, "run_times": {"this_property": ["HSE06 single point (24 atoms, 6 k-points, spin-polarised): 21 s on 16 vCPUs (Intel Xeon).", "HSE06 search for a lower state of the electrons (24 atoms, 6 k-points, spin-polarised): 5.7 min on 16 vCPUs (Intel Xeon).", "HSE06 single point with a search for the band edges (24 atoms, 6 k-points, spin-polarised): 32 s on 16 vCPUs (Intel Xeon).", "HSE06 single point with a search for the band edges, on a denser k-mesh (24 atoms, 24 k-points, spin-polarised): 96 s on 16 vCPUs (Intel Xeon).", "HSE06 single point, repeated for the band edges of the state without a search (24 atoms, 6 k-points, spin-polarised): 25 s on 16 vCPUs (Intel Xeon).", "HSE06 single point for the band edges of the state without a search (24 atoms, 6 k-points, spin-polarised): 41 s on 16 vCPUs (Intel Xeon).", "Together these used 2.5 vCPU-hours."]}}